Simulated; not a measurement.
{"formula": "SrGaTeO6", "space_group": "P-31c", "property": "electric field gradients and quadrupole couplings", "method": {"name": "r²SCAN", "program": "dft", "known_error": "In our tests on 74 crystals, none a known magnet or with a U, 83 quadrupole couplings lay typically 10% from the measured ones, but small ones can be far off, and in four salts with nearly degenerate d orbitals Fe's Mössbauer splittings were mostly 1.6 to 3 times too large."}, "notes": ["The gradients are for atoms at rest. Vzz is the tensor's principal value of largest size. A coupling is the size of eQVzz/h, for the isotope's tabulated quadrupole moment Q (Stone, IAEA, INDC(NDS)-0833, 2021).", "Spin–orbit coupling is left out, which can move the gradients at and beside Te. In our tests it moved some heavy elements' by next to nothing, and Bi's in Bi₂Se₃ by over half.", "The gradients are those of the magnetic state, whose order, uneven filling of the orbitals or slight distortion can give a site a gradient or an asymmetry that the structure's symmetry forbids. Where it makes a site's atoms differ, the largest is given. An NQR line leaves out the hyperfine field of that order, which would split it.", "The remaining notes are on the crystal's structure and ground state.", "Without a U, r²SCAN can turn an insulating oxide or halide with moments into a metal.", "r²SCAN can give a metal moments that are too large, or that the real one lacks, and can choose the wrong order."], "caution": "Some of these results are doubtful; see the notes after them.", "structure": {"cell": {"a": 5.184, "c": 10.719}, "sites": [["Sr", "2b", 0, 0, 0], ["Ga", "2c", "1/3", "2/3", 0.25], ["Te", "2d", "2/3", "1/3", 0.25], ["O", "12i", 0.0084, 0.3827, 0.649]], "relaxed_in": "r²SCAN", "starting_structure": "a calculated one from the Alexandria database"}, "values": {"sites": {"Sr": {"Vzz_1e21_V_per_m2": -4.54, "asymmetry": 0.0, "isotope": "87Sr", "quadrupole_coupling_size_MHz": 33.5, "highest_NQR_line_MHz": 5.59}, "Ga": {"Vzz_1e21_V_per_m2": 1.62, "asymmetry": 0.0, "Vzz_axis": "along c", "isotope": "69Ga", "quadrupole_coupling_size_MHz": 6.69, "highest_NQR_line_MHz": 3.35}, "Te": {"Vzz_1e21_V_per_m2": 2.05, "asymmetry": 0.0}, "O": {"Vzz_1e21_V_per_m2": 7.81, "asymmetry": 0.92, "isotope": "17O", "quadrupole_coupling_size_MHz": 4.83, "highest_NQR_line_MHz": 1.3}}}, "ground_state": {"method": "r²SCAN", "program": "dft", "energy_above_hull_meV_per_atom": 122, "magnetic_order": "ferromagnetic", "kind_of_order_is_decided_in_this_method": false}, "notes_on_the_results": {"notes": ["By Löwdin's projections, Ga's p orbital along the axis of Vzz holds 0.42 electrons, and the two across it 0.44 each on average. These counts move charge from anions to cations, so they compare only between sites with like neighbours, and to about 0.03 electron. In our tests an imbalance of under 0.2 electron followed the gradient poorly.", "At Sr, Te and O, a coarser mesh of k-points may change the gradient by up to a quarter, or by 0.04 × 10²¹ V/m² where it is small.", "Where the asymmetry is near 1, Vzz's sign and axis say little."]}, "run_times": {"this_property": ["r²SCAN single point with electric field gradients, 2 runs (18 atoms, spin-polarised): 27 s (500 k-points) and 50 s (864 k-points) on 16 vCPUs (AMD EPYC).", "r²SCAN single point (18 atoms, 500 k-points, spin-polarised): 33 s on 16 vCPUs (AMD EPYC).", "Together these used 29 vCPU-minutes."]}}